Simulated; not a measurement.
{"formula": "La3Mg2Zn", "space_group": "P4/mmm", "property": "electric field gradients and quadrupole couplings", "method": {"name": "r²SCAN", "program": "dft", "known_error": "In our tests on 74 crystals, 83 quadrupole couplings of various elements lay typically 10% from the measured ones, and within 25% four times in five, though small ones can be far off."}, "notes": ["The gradients are for atoms at rest. Vzz is the tensor's principal value of largest size. A coupling is the size of eQVzz/h, for the isotope's tabulated quadrupole moment Q (Stone, IAEA, INDC(NDS)-0833, 2021). A site's number counts its element's sites in the structure's order."], "caution": "Some of these results are doubtful; see the notes after them.", "values": {"sites": {"La1": {"Vzz_1e21_V_per_m2": -5.88, "asymmetry": 0.0, "Vzz_axis": "along c", "isotope": "139La", "quadrupole_coupling_size_MHz": 29.3, "highest_NQR_line_MHz": 6.27}, "La2": {"Vzz_1e21_V_per_m2": 3.66, "asymmetry": 0.0, "Vzz_axis": "along c (towards a neighbouring La)", "isotope": "139La", "quadrupole_coupling_size_MHz": 18.2, "highest_NQR_line_MHz": 3.91}, "Mg": {"Vzz_1e21_V_per_m2": 0.15, "asymmetry": 0.0, "isotope": "25Mg", "quadrupole_coupling_size_MHz": 0.738, "highest_NQR_line_MHz": 0.221}, "Zn": {"Vzz_1e21_V_per_m2": -0.15, "asymmetry": 0.0, "isotope": "67Zn", "quadrupole_coupling_size_MHz": 0.437, "highest_NQR_line_MHz": 0.131}}}, "structure": {"cell": {"a": 3.867, "c": 11.924}, "sites": [["La", "1a", 0, 0, 0], ["La", "2g", 0, 0, 0.3557], ["Mg", "2h", 0.5, 0.5, 0.1739], ["Zn", "1d", 0.5, 0.5, 0.5]], "relaxed_in": "r²SCAN", "starting_structure": "a calculated one from the Alexandria database"}, "ground_state": {"method": "r²SCAN", "program": "dft", "energy_above_hull_meV_per_atom": 3, "magnetic_order": "none"}, "notes_on_the_results": {"notes": ["At Mg and Zn, a coarser mesh of k-points may change the gradient by up to a quarter, or by 0.04 × 10²¹ V/m² where it is small."]}, "run_times": {"this_property": ["r²SCAN single point with electric field gradients (6 atoms, 2,250 k-points): 11 s on 16 vCPUs (AMD EPYC).", "r²SCAN single point with electric field gradients (6 atoms, 1,152 k-points): 20 s on 4 vCPUs (AMD EPYC).", "Together these used 4.3 vCPU-minutes."]}}